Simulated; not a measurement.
{"material": "amorphous Sb₃₁Ge₇S₅₀Se₁₂", "nominal_atomic_percent": {"Ge": 7.0, "S": 50.0, "Sb": 31.0, "Se": 12.0}, "how_its_cells_were_made": "A learned potential (a NEP) cooled 6 melts of about 100 atoms (starting temperature 1200 K) at 0.7 K/ps, under 0.3 GPa, and another, PET-MAD, annealed them. VASP, in r²SCAN+rVV10 without spin, then relaxed each glass's atoms and volume at 0 K. The melts were cooled under a load, which was chosen to bring six trial glasses near their measured densities. So fast a quench leaves more disorder than a real glass has, and the composition may really crystallise or unmix.", "cell": "Number 6 of 6. One cell's values scatter about the glass's.", "atoms_in_the_cell": {"Ge": 7, "S": 51, "Sb": 32, "Se": 12}, "structure": {"method": "A learned potential's quench, last relaxed in r²SCAN+rVV10 by our DFT code.", "cubic_cell_side_angstrom": 14.216, "positions_angstrom": {"Ge": [[13.24, 1.23, 12.91], [7.4, 13.93, 0.8], [11.87, 4.24, 3.62], [12.72, 8.54, 12.52], [3.99, 1.6, 4.35], [1.67, 9.54, 13.65], [11.01, 8.54, 6.5]], "S": [[11.08, 2.93, 2.0], [5.95, 3.84, 13.9], [8.29, 5.82, 12.98], [0.7, 10.76, 1.04], [9.6, 14.16, 1.01], [13.5, 11.63, 4.82], [3.41, 8.8, 0.6], [11.55, 13.61, 9.79], [8.43, 8.03, 10.17], [6.42, 6.02, 5.57], [0.06, 5.02, 9.05], [11.26, 2.19, 12.74], [10.49, 9.67, 4.64], [11.42, 6.43, 3.35], [0.61, 7.77, 12.74], [4.89, 7.91, 8.9], [14.2, 1.59, 10.88], [10.87, 14.08, 4.65], [13.81, 0.52, 7.23], [6.5, 1.35, 1.99], [10.91, 9.78, 8.36], [10.05, 6.56, 6.64], [11.52, 6.97, 11.49], [12.65, 13.36, 13.43], [8.15, 12.84, 8.72], [2.38, 1.88, 5.88], [2.31, 10.7, 11.86], [6.73, 9.06, 13.18], [5.4, 1.81, 9.33], [7.93, 5.45, 2.5], [10.72, 3.43, 5.33], [3.94, 13.71, 3.6], [3.38, 13.11, 0.22], [3.22, 3.31, 11.56], [5.55, 8.42, 3.16], [3.36, 2.77, 2.56], [7.15, 9.89, 6.78], [4.74, 13.35, 7.17], [6.67, 14.1, 12.92], [5.9, 10.89, 10.26], [13.05, 5.31, 0.46], [7.5, 13.16, 4.86], [0.12, 11.44, 8.49], [13.18, 8.11, 6.11], [9.59, 11.19, 13.0], [3.56, 4.52, 8.13], [4.83, 6.55, 12.03], [1.87, 7.41, 7.55], [12.66, 10.43, 11.38], [8.67, 8.46, 1.43], [7.86, 4.19, 8.09]], "Sb": [[6.3, 6.67, 14.19], [9.67, 1.86, 3.73], [7.72, 7.44, 3.98], [9.81, 0.55, 8.55], [13.24, 9.37, 9.21], [2.25, 6.04, 9.59], [9.39, 8.04, 12.45], [9.98, 6.25, 1.3], [8.75, 11.8, 6.59], [7.73, 6.61, 7.57], [5.25, 12.22, 5.03], [12.98, 3.76, 10.75], [12.94, 9.36, 4.01], [4.55, 1.85, 0.58], [5.32, 12.04, 13.35], [4.18, 7.94, 5.16], [10.09, 10.56, 0.99], [5.02, 10.27, 8.06], [10.31, 13.9, 12.79], [2.9, 10.62, 2.24], [12.49, 13.1, 3.08], [1.76, 5.15, 6.43], [2.96, 1.83, 9.52], [9.37, 4.04, 10.0], [0.37, 6.19, 2.2], [12.45, 12.72, 7.61], [1.82, 13.05, 12.48], [1.24, 13.91, 5.59], [6.46, 0.92, 7.28], [6.17, 8.54, 10.88], [0.69, 4.35, 13.39], [5.53, 4.13, 11.49]], "Se": [[0.61, 1.97, 0.28], [0.0, 4.1, 3.75], [2.05, 9.44, 4.4], [2.43, 5.35, 0.78], [5.86, 2.57, 5.33], [12.05, 8.8, 0.57], [3.53, 13.7, 10.71], [8.53, 1.63, 10.5], [0.22, 0.52, 3.32], [11.46, 3.32, 8.67], [6.61, 11.78, 1.43], [3.13, 5.76, 4.28]]}}, "density": {"method": "The volume that VASP's r²SCAN+rVV10 gave after the learned potential's quench.", "known_error": "It was about 4% under the measured density in 32 chalcogenide glasses and films.", "g_per_cm3": 4.04}, "thermal_conductivity": {"method": "Calculated by the harmonic theory of Allen and Feldman, in r²SCAN+rVV10 without spin, by our plane-wave PAW DFT code. That relaxed the cell's atoms again at its volume, to 0.003 eV/Å, and found its force constants by perturbation theory, at 300 eV and Γ. They were interpolated to 4×4×4 wavevectors, with the long-ranged forces of the Born charges. A mode's diffusivity sums its couplings to the others by the heat flux, and we gave that sum's delta function a Gaussian's standard deviation of 0.46 meV, which is four spacings of the lower half of the modes. The modes have Bose–Einstein statistics, and the structure is frozen at every temperature. Anharmonicity, the long free paths of sound waves, any electrons' heat and a film's interfaces are left out.", "known_error": "It usually reads low, and it failed its check on changes. For about 35 chalcogenide glasses and films at room temperature, it gave a median of about 0.75 of the measured value, and 0.6 to 1.15 for eight in ten. Most bulk selenides read about 0.7, as did Ge₂Sb₂Te₅, the best-measured film, while one laboratory's films and two Te-rich glasses mostly read high. It followed the changes among bulk Ge–Ga–Se glasses, but among like tellurides it did worse than assuming none. Other temperatures are unchecked, and many such glasses soften or crystallise below 600 K.", "at_300_k_w_per_m_k": 0.174, "along_x_y_and_z_at_300_k_w_per_m_k": [0.18, 0.172, 0.17], "by_temperature_w_per_m_k": {"100 K": 0.144, "150 K": 0.16, "200 K": 0.167, "250 K": 0.171, "300 K": 0.174, "400 K": 0.176, "500 K": 0.178, "600 K": 0.178}}, "dielectric_response": {"method": "Perturbation theory in r²SCAN+rVV10 by our DFT code, on one shifted k-point, with the ions' part from the harmonic modes at Γ. One soft mode can dominate that part in a cell.", "known_error": "These weren't checked against measurements, and defect levels in a quenched cell's gap can inflate them. In 99 chalcogenide cells the electronic constant was a median 6% above that of a method in VASP, and the static one 9%. In this cell, the program warned that the k-points may be too few for this response.", "electronic_dielectric_constant": 7.54, "static_dielectric_constant": 17.0, "mean_born_charges_e": {"Ge": 2.7, "S": -1.9, "Sb": 3.04, "Se": -1.63}}, "run_times": ["r²SCAN+rVV10 relaxation, perturbation theory with a field and Allen–Feldman sums in our DFT code (102 atoms): 810 s on 16 vCPUs (AMD EPYC)."]}